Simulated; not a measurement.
{"capacitor": "A film of wurtzite GaN (0001), 8 cation planes thick, at the polar bulk's lattice, between Ru(0001) electrodes", "model": "It's a periodic stack at 0 K, which starts as one domain with abrupt, coherent interfaces, though the search may move their outermost anions. One slab of the electrode joins the film's top to the next image's bottom, which shorts the capacitor. The cell's area is 26.3 Å², each plane has 3 of the film's cations, and the electrodes are strained onto it. Unless a change is named, the film starts stoichiometric, in whole bilayers. Polarisation is counted from the flat, layered form's, so it points to the metal-polar face.", "method": "Plane-wave PAW DFT in VASP 6.6.1 at 520 eV, with 6 irreducible k-points, Gaussian smearing of 0.15 eV and no spin. For each face the learned potential PET-MAD proposed structures, from a basin-hopping search of the registry and the outermost atoms' places, at one orientation of the electrode. Where it found several low ones, they were ranked by three DFT steps each, in a film of 6 cation planes whose middle was held as in the bulk. The whole stack's atoms and its third cell vector were then relaxed in r²SCAN+rVV10, with PET-MAD proposing the steps. Every other method is a single point on that structure. A barrier is the distance from the Fermi level to the film's band edge, extrapolated to its outermost cations along the straight line of the electrostatic potential at its middle's atoms, whose slope is the field. In a polar (001) fluorite that line is fitted with a tail from each face, which falls to 31% a plane, so its field is the one that the middle would have without the faces' distortions. r²SCAN+rVV10's edges are those of a crystal that repeats the film's middle, on a Γ-centred mesh and without spin–orbit coupling. Each other method's edges are those, moved by its difference from r²SCAN+rVV10 in the bulk. r²SCAN+rVV10, PBEsol, LDA and RPBE, whose gaps are too small, are each self-consistent in the whole stack. The values with HSE06's edges keep r²SCAN+rVV10's potential and Fermi level in the stack. The polarisation is the Berry phase of the crystal that repeats the middle, and the displacement field adds the electrons' response to the film's field, by PBEsol's optical permittivity. A layer's offset is null where it lacks a fifth or more of the bulk's anions. A contact is a pair within 1.2 times the sum of its covalent radii, and isn't a bond where anions lie between two metals.", "known_errors": "These ideal interfaces miss our marks against measured ones, which are rough, oxidised and full of defects. Our 52 barriers with HSE06's edges are a mean of 0.6 eV (28%) off, counting three that we couldn't calculate as wholly wrong, and their changes between electrodes 0.47 eV (94%), with 71% of signs right. In GaN the Fermi level always came out too near the valence band, by up to 1.2 eV. In our own tests, HSE06 in the whole stack differed from its edges alone by a mean of 0.15 eV, and by up to 0.7 (25%). An electrode twice as thick moved two stacks' barriers by up to 0.07 eV (3%), and Quantum ESPRESSO matched VASP's PBEsol barriers to a mean of 0.01 eV (under 1%). The barriers' changes on switching also miss our mark. Eight are a mean of 0.7 eV (130%) from measured ones, which is worse than guessing no change. SrRuO₃'s screening length on BaTiO₃ is 2.1 and 3.4 times two measured ones. An electrode twice as thick moved two stacks' changes by 0.05 eV (14 and 10%). Faces of nearly the same energy can have very different barriers, and the search can miss a lower one. Between HfO₂, Hf₀.₅Zr₀.₅O₂ and ZrO₂ on one electrode, beyond the usual shift between those films, 30% of the barriers differed by over 0.25 eV (14% of their mean), and the worst by 2.5 eV, which can reverse the change on switching. So such a difference may come from the face that was found, and not from the film or electrode.", "numerical_checks": "The relaxation took 10 DFT points, and left a largest force of 0.025 eV/Å. A single point with spin ended with no moment over 0.05 µB. A finer k-mesh moves PBEsol's barriers by up to 0.031 eV (1.6% of its gap), and the voltage across the film from 0.528 to 0.473 V (by 11%).", "the_film's_bulk": {"lattice": "stress-free", "atoms_in_its_cell": 4, "that_cell's_r²SCAN+rVV10_edges_A": [3.181, 3.181, 5.181], "angles_deg": [90.0, 90.0, 120.0], "gaps_eV": {"r²SCAN+rVV10": 2.32, "PBEsol": 1.91, "LDA": 1.96, "RPBE": 2.01, "TASK": 3.0, "HSE06": 3.25}, "the_polar_phase's_r²SCAN+rVV10_polarisation_across_the_film_uC_per_cm2": 133.9, "its_PBEsol_optical_permittivity": 5.9}, "the_electrodes": {"crystal": "hcp Ru", "face": "Ru(0001)", "r²SCAN+rVV10_bulk_a_b_c_A": [2.699, 2.699, 4.255], "principal_strains_to_fit_the_film_percent": [2.1, 2.1], "atomic_planes": 6, "atoms_in_its_first_plane": {"Ru": 4}}, "on_switching": {"about": "The downward state is the upward one inverted. Each polarity has its own lowest interfaces, so these include any change in their bonding or registry, which a real electrode may not follow. The effective screening length is ε₀ times the barrier's change over the displacement field's, and is negative where that bonding outweighs the imperfect screening.", "either_electrode": {"electron_barrier_with_the_polarisation_pointing_away_less_towards_it_eV": {"r²SCAN+rVV10": -0.56, "PBEsol": -0.53, "LDA": -0.53, "RPBE": -0.53, "the_methods_agree_in_sign": "yes", "PBEsol_on_a_finer_k-mesh": -0.47}, "r²SCAN+rVV10_effective_screening_length_A": -0.018}}, "polarised_upwards": {"outcome": "It stays polar, with 101% of the bulk's polarisation across its middle.", "between_the_outermost_cation_planes_A": 18.19, "barriers_at_the_bottom_and_top_eV": {"HSE06's edges on r²SCAN+rVV10's line-up": {"for_electrons": [1.36, 1.91], "for_holes": [1.88, 1.33]}, "r²SCAN+rVV10": {"for_electrons": [0.98, 1.54], "for_holes": [1.32, 0.76]}, "PBEsol": {"for_electrons": [0.72, 1.25], "for_holes": [1.17, 0.64]}, "LDA": {"for_electrons": [0.77, 1.3], "for_holes": [1.18, 0.65]}, "RPBE": {"for_electrons": [0.78, 1.31], "for_holes": [1.22, 0.68]}, "PBEsol_on_a_finer_k-mesh": {"for_electrons": [0.75, 1.22], "for_holes": [1.14, 0.67]}}, "upward_field_in_the_film_MV_per_cm": {"r²SCAN+rVV10": 3.1, "PBEsol": 2.9, "LDA": 2.9, "RPBE": 2.9}, "r²SCAN+rVV10_in_the_middle": {"upward_polarisation_of_its_structure_at_no_field_uC_per_cm2": 135.3, "upward_displacement_field_uC_per_cm2": 136.9, "strain_across_the_film_percent": 0.0}, "r²SCAN+rVV10_cation_planes_from_the_bottom": {"height_A": [0.0, 2.59, 5.19, 7.78, 10.37, 12.96, 15.55, 18.19], "cations'_offset_above_their_layer's_anions_A": [0.65, 0.64, 0.65, 0.65, 0.65, 0.65, 0.64, 0.7], "that_offset_in_the_bulk_A": [0.64, 0.64, 0.64, 0.64, 0.64, 0.64, 0.64, 0.64], "states_at_the_Fermi_level_per_eV_and_cation": [0.018, 0.0017, 0.0003, 0.00024, 0.00072, 0.003, 0.016, 0.054], "cations'_mean_Bader_charge_e": [1.59, 1.62, 1.62, 1.62, 1.62, 1.62, 1.61, 1.28]}, "r²SCAN+rVV10_interfaces": {"bottom": {"outermost_cations_to_the_electrode's_first_plane_A": 2.69, "that_plane's_buckling_A": 0.09, "outermost_non-metals'_heights_beyond_those_cations_A": {"N": [0.63, 0.65, 0.66]}, "contacts_from_the_film_to_the_electrode": [{"pair": "N–Ru", "per_nm2": 11.4, "shortest_and_mean_A": [2.14, 2.15]}, {"pair": "Ga–Ru", "per_nm2": 26.6, "shortest_and_mean_A": [2.74, 3.07]}], "Bader_charge_of_the_electrode's_nearer_half_e_per_nm2": 3.15, "outermost_non-metals'_mean_Bader_charges_e": {"N": -1.47}, "search": "PET-MAD relaxed 192 structures, and DFT tried 2. In J/m² over the chosen one they had 0.03, 0.00 in r²SCAN+rVV10, roughly, and -0.02, 0.00 on PET-MAD."}, "top": {"outermost_cations_to_the_electrode's_first_plane_A": 2.41, "that_plane's_buckling_A": 0.08, "outermost_non-metals'_heights_beyond_those_cations_A": {"N": [-0.72, -0.71, -0.68]}, "contacts_from_the_film_to_the_electrode": [{"pair": "Ga–Ru", "per_nm2": 22.8, "shortest_and_mean_A": [2.54, 2.8]}], "the_film_is_reconstructed_here": "Its outermost cations lie up to 1.8 Å from the bulk's sites.", "Bader_charge_of_the_electrode's_nearer_half_e_per_nm2": -1.44, "outermost_non-metals'_mean_Bader_charges_e": {"N": -1.56}, "search": "PET-MAD relaxed 192 structures, and DFT tried 3. In J/m² over the chosen one they had 0.01, 0.01, 0.00 in r²SCAN+rVV10, roughly, and -0.03, -0.02, 0.00 on PET-MAD."}}, "r²SCAN+rVV10_structure": {"formula": "N24Ga24Ru24", "cell_A": [[0.0, 5.51, 0.0], [-4.772, 2.755, 0.0], [2.718, -1.088, 33.68]], "atoms_x_y_z_A": "Ru -0.80 1.14 -6.81; Ru -0.80 3.90 -6.81; Ru -3.20 2.52 -6.80; Ru -3.19 5.28 -6.80; Ru -0.02 2.49 -4.71; Ru -2.41 6.68 -4.71; Ru -2.36 3.89 -4.71; Ru -0.01 5.28 -4.68; Ru -3.18 5.26 -2.76; Ru -0.94 1.09 -2.67; Ru -0.66 3.83 -2.67; Ru -3.18 2.67 -2.67; N -3.16 3.46 -0.66; N -4.77 6.28 -0.65; N -1.52 6.26 -0.63; Ga -3.15 5.33 -0.03; Ga -1.56 2.58 0.00; Ga -4.74 8.09 0.02; N -3.14 5.32 1.92; N -1.55 2.57 1.96; N -4.73 8.08 1.97; Ga -1.55 6.24 2.59; Ga -4.73 6.24 2.59; Ga -3.14 3.49 2.60; N -1.55 6.24 4.54; N -3.14 3.49 4.54; N -4.73 6.24 4.54; Ga -4.73 8.08 5.18; Ga -1.55 2.57 5.19; Ga -3.14 5.32 5.19; N -4.73 8.08 7.13; N -1.55 2.57 7.13; N -3.14 5.32 7.14; Ga -1.55 6.24 7.78; Ga -3.14 3.48 7.78; Ga -4.73 6.24 7.78; N -1.56 6.24 9.72; N -3.15 3.49 9.72; N -4.74 6.24 9.72; Ga -4.74 8.08 10.37; Ga -1.56 2.57 10.37; Ga -3.15 5.32 10.37; N -4.74 8.08 12.31; N -1.56 2.57 12.31; N -3.15 5.32 12.32; Ga -1.56 6.24 12.96; Ga -3.15 3.49 12.96; Ga -4.74 6.24 12.96; N -3.15 3.49 14.90; N -1.56 6.24 14.91; N -4.75 6.25 14.91; Ga -3.15 5.33 15.54; Ga -1.56 2.56 15.55; Ga -4.74 8.08 15.56; N -3.16 5.33 17.47; N -1.57 2.56 17.49; N -4.74 8.08 17.52; Ga -1.57 4.41 18.17; Ga -3.16 7.15 18.21; Ga -4.75 4.42 18.21; Ru -4.45 2.82 20.57; Ru -4.45 5.55 20.60; Ru -2.11 1.43 20.62; Ru -2.07 4.20 20.65; Ru -2.87 5.57 22.64; Ru -2.88 2.80 22.65; Ru -0.46 1.44 22.65; Ru -0.49 4.18 22.66; Ru -2.06 1.44 24.73; Ru -2.08 4.18 24.74; Ru -4.46 2.81 24.74; Ru -4.45 5.57 24.74"}}, "run_times": ["r²SCAN+rVV10 relaxation of the film's bulk crystal in VASP (4 atoms): 376 s on 32 vCPUs (AMD EPYC).", "r²SCAN+rVV10, PBEsol, LDA, RPBE, TASK band edges of the film's bulk crystal in VASP (4 atoms): 32 s on 32 vCPUs (AMD EPYC).", "HSE06 band edges of the film's bulk crystal in VASP (4 atoms): 191 s on 32 vCPUs (AMD EPYC).", "r²SCAN+rVV10 Berry phases and PBEsol optical permittivity of the film's bulk crystal in VASP (4 atoms): 230 s on 32 vCPUs (AMD EPYC).", "r²SCAN+rVV10 relaxation of an electrode's bulk crystal in VASP (2 atoms): 217 s on 16 vCPUs (AMD EPYC).", "search for an interface's structure with the learned potential PET-MAD, 2 runs (48 atoms): 142 to 160 s each on 32 vCPUs (Intel Xeon).", "first relaxation of a capacitor with the learned potential PET-MAD, 5 runs (60 to 72 atoms): 10 to 12 s each on 8 vCPUs (Intel Xeon).", "r²SCAN+rVV10 relaxation of a capacitor in VASP, with steps from PET-MAD, 6 runs (60 to 72 atoms): 1,138 to 3,780 s each on 32 vCPUs (AMD EPYC).", "r²SCAN+rVV10 single point of a capacitor in VASP, with Bader charges by critic2 (72 atoms): 546 s on 32 vCPUs (AMD EPYC).", "PBEsol, LDA, RPBE single points of a capacitor in VASP (72 atoms): 1,069 s on 32 vCPUs (AMD EPYC).", "PBEsol single point of a capacitor in VASP (72 atoms): 391 s on 32 vCPUs (AMD EPYC).", "r²SCAN+rVV10 single point of a capacitor with spin in VASP (72 atoms): 1,320 s on 32 vCPUs (AMD EPYC).", "single points of a capacitor in VASP, with no result: 1,244 s on 32 vCPUs (AMD EPYC).", "r²SCAN+rVV10 band edges and Berry phase of a crystal that repeats the film's middle in VASP (4 atoms): 33 s on 32 vCPUs (Intel Xeon)."]}